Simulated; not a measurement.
{"formula": "Mg2Mn3O8", "space_group": "P6_3mc", "property": "refractive index and optical absorption", "method": {"name": "r²SCAN+U by independent particles, moved to HSE06's gap, without excitons, local fields, phonons or spin–orbit coupling", "program": "dft", "known_error": "We have no test on magnets, and in our tests on 54 other crystals with direct gaps over 1.2 eV, it missed the refractive index measured below the gap by 3% on average."}, "notes": ["In a magnet one shift for all transitions is crude, and those within an ion's own shell, which colour many such crystals, are missing.", "The onsets share the error of HSE06's gap. In our tests on 44 magnetic insulators of 3d metals, HSE06 missed the measured gap, mostly an edge of absorption, by 0.7 eV on average, and was usually too wide.", "The remaining notes are on the crystal's structure and ground state.", "In our tests on oxides, the gap in r²SCAN with a U missed measured ones by 0.5 eV on average, and was about as often too wide as too narrow.", "r²SCAN+U can choose the wrong magnetic order, or give one to a crystal that really has none."], "structure": {"cell": {"a": 5.751, "c": 9.254}, "sites": [["Mg", "2b", "1/3", "2/3", 0], ["Mg", "2b", "1/3", "2/3", 0.3952], ["Mn", "6c", 0.1638, 0.8362, 0.675], ["O", "2a", 0, 0, 0.0694], ["O", "2b", "1/3", "2/3", 0.7836], ["O", "6c", 0.159, 0.841, 0.277], ["O", "6c", 0.4816, 0.5184, 0.5573]], "relaxed_in": "r²SCAN+U (U = 1.7 eV on Mn)", "starting_structure": "a calculated one from the Materials Project"}, "values": {"refractive_index_at_long_wavelengths": 2.24, "electronic_permittivity": 5.01, "refractive_index_at_589_nm": 2.34, "refractive_index_at_589_nm_by_polarisation": {"across c": 2.42, "along c": 2.17}, "birefringence_at_long_wavelengths": 0.223, "birefringence_at_589_nm": 0.25, "abbe_number": 15, "onset_of_direct_absorption_at_1_per_μm_eV": 3.37, "onset_above_band_gap_eV": 0.25, "onset_of_direct_absorption_at_10_per_μm_eV": 3.66, "direct_absorption_at_589_nm_per_μm": 0, "efficiency_of_an_ideal_solar_cell_0.5_μm_thick_by_direct_absorption_percent": 1.8}, "ground_state": {"method": "r²SCAN+U", "program": "dft", "energy_above_hull_meV_per_atom": 21, "magnetic_order": "ferromagnetic"}, "notes_on_the_results": {"notes": ["Every transition is moved up by 1.35 eV, which makes the least direct gap 3.30 eV, as in HSE06. The band gap in HSE06 is 3.12 eV, and without phonons nothing is absorbed between the two.", "The transition across r²SCAN+U's least direct gap, at M, is weak: its Kane energy 2|p|²/m is 0.03 eV, as a mean over polarisations (0.04 across c and 0.00 along c). The first transition at that point whose mean Kane energy is 1 eV or more lies 1.14 eV higher.", "The polarisations' onsets lie close together: their spread, from where one reaches 1 per μm to where all do, is 0.03 eV.", "Up to 10 eV, the mean ε₂, smoothed by 0.1 eV, has peaks of 9.2 at 5.3 eV and 8.3 at 5.8 eV.", "Sunlight (AM1.5G) offers 1.3 mA/cm² above the band gap of 3.12 eV, of which a film 500 nm thick on a mirror, with no reflection at its front, absorbs 0.7 by direct transitions. With only the radiative loss of a perfect absorber with that gap, a film's efficiency would be 1.8%.", "The remaining notes are on the crystal's structure and ground state.", "The crystal lies 21 meV per atom above another structure of this formula, one built by analogy with a form of Ca₂Pt₃O₈, in space group R-3m."]}, "run_times": {"this_property": ["HSE06 single point with band energies (26 atoms, 48 k-points, bands at 4 k-points, spin-polarised): 85 s on 16 vCPUs (AMD EPYC).", "r²SCAN+U single point with independent-particle optics (26 atoms, 196 k-points, 217 bands, k·p interpolation between the k-points, spin-polarised): 82 s on 16 vCPUs (AMD EPYC).", "r²SCAN+U single point with independent-particle optics (26 atoms, 196 k-points, 1 k-point for the optics, 65 empty bands, spin-polarised): 73 s on 16 vCPUs (AMD EPYC).", "Together these used 64 vCPU-minutes."]}}